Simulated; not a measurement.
{"formula": "LiRhCl4", "space_group": "P2/m", "property": "orbital make-up of the electronic states", "method": {"name": "r²SCAN+rVV10, with Löwdin's projections of the states", "program": "our DFT code", "known_error": "In our tests on 61 crystals, our DFT code and VASP agreed within 0.05 eV on a centre and 1 point on a share nine times in ten, but another choice of orbitals often changes a share by 10 to 60% of itself, and typically moves a centre by 0.1 eV, or by 0.3 for an early metal's d and 0.7 for a metal's p."}, "notes": ["Our DFT code projects the states on free atoms' orbitals, made orthogonal by Löwdin's method, and our own script averages over energy, so counts and shares are approximate.", "A shell's centre is the mean energy of the middle 80% of its filled states, over all its element's atoms, and its marks are the means around their 10% and 90% points. Its count includes its share of the bonds, so a formally empty shell has one too.", "Energies are from the valence-band top, and states are counted down to −12 eV, or −17 for Cl 3p. A shell may have gaps between its marks, so its centre is a mean and needn't be a level. Weight in a distant band can pull a mark far out, and the centre too.", "The shares of the highest filled and the lowest empty state are means over any states that are degenerate with them. Those within 0.3 eV can differ, since a flatter band nearby can outweigh that state.", "The rest of the states lies in shells that aren't named, such as most elements' outer s, or in no orbital, as between the atoms. Most metals' empty p shells aren't projected on, so their neighbours' counts and shares take in part of that weight.", "The remaining notes are on the crystal's structure and ground state.", "In our tests on compounds of Rh, Ir, Pd, Pt or Au with oxygen or a halogen, the gap in r²SCAN+rVV10 was typically 30 to 50% narrower than HSE06's, which may itself be too wide."], "structure": {"cell": {"a": 5.572, "b": 3.499, "c": 6.149, "beta": 90.8}, "sites": [["Li", "1a", 0, 0, 0], ["Rh", "1f", 0, 0.5, 0.5], ["Cl", "2m", 0.2335, 0, 0.6488], ["Cl", "2n", 0.2395, 0.5, 0.1873]], "relaxed_in": "r²SCAN+rVV10", "starting_structure": "a calculated one from the Alexandria database"}, "values": {"filled_shells": {"Rh 4d": {"electrons_per_atom": 7.6, "centre_eV": -2.29, "lower_mark_eV": -5.1, "upper_mark_eV": -0.3}, "Cl 3p": {"electrons_per_atom": 5.4, "centre_eV": -2.89, "lower_mark_eV": -5.0, "upper_mark_eV": -0.9}}, "shares_within_0.3_eV_of_the_valence_band_top_percent": {"Rh 4d": 50, "Cl 3p": 49, "the rest": 1}, "shares_within_0.3_eV_of_the_conduction_band_bottom_percent": {"Rh 4d": 54, "Cl 3p": 41, "the rest": 6}, "shares_of_the_highest_filled_state_percent": {"Rh 4d": 60, "Cl 3p": 39, "the rest": 1}, "shares_of_the_lowest_empty_state_percent": {"Rh 4d": 56, "Cl 3p": 37, "the rest": 7}}, "ground_state": {"method": "r²SCAN+rVV10", "program": "our DFT code", "energy_above_hull_meV_per_atom": 27, "magnetic_order": "none"}, "run_times": {"this_property": ["Our DFT code, r²SCAN+rVV10 single point with density of states (6 atoms, 140 k-points, 1,440-point k-mesh for the density of states): 17 s on 16 vCPUs (Intel Xeon)."]}}